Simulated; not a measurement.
{"formula": "Cu3AuAl2", "space_group": "C2/m", "property": "optical response and colour of a metal", "method": {"name": "r²SCAN", "program": "dft", "known_error": "In our tests on 21 metals, its reflectance near 633 nm missed the measured one by 4 percentage points in the median, but by 19 to 28 in copper, TiN and AuAl₂, and in an earlier test by 38 in VN."}, "notes": ["The spectrum is that of independent particles, without local fields or spin–orbit coupling. The free electrons' damping isn't calculated, but taken as 0.1 eV. The transitions between bands are smeared by 0.1 eV, and their lifetimes, which would smooth peaks and dips, are left out.", "A reflectance is a flat surface's at normal incidence, and the colour is that of its mirror reflection in daylight. They and ε are means over polarisations. The film is free-standing and has that mean ε, and the sunlight is AM1.5G. The sphere is far smaller than the wavelength, and a value for a range is a mean over photon energy.", "r²SCAN puts the filled d bands of Cu too high, so any transitions from them begin too low, in a true metal by some tenths of an eV.", "The lowest plasmon is taken as the first energy at which ε₁ rises through zero with an ε₂ under 2, or under 5 if that zero is sharp. The strongest peak of energy loss can lie far higher. Over 8 eV ε₁ often grazes zero, so the plasmon can be many eV wide, and another zero could have counted. Its energy hasn't been tested against measurement."], "structure": {"cell": {"a": 11.986, "b": 3.924, "c": 7.905, "beta": 119.03}, "sites": [["Cu", "4i", 0.0465, 0, 0.3878], ["Cu", "4i", 0.2868, 0, 0.6059], ["Cu", "4i", 0.3852, 0, 0.3865], ["Au", "4i", 0.137, 0, 0.1184], ["Al", "4i", 0.1981, 0, 0.839], ["Al", "4i", 0.4785, 0, 0.1596]], "relaxed_in": "r²SCAN", "starting_structure": "a calculated one from the Alexandria database"}, "values": {"unscreened_plasma_energy_of_free_electrons_eV": 6.44, "least_unscreened_plasma_energy_over_polarisations_eV": 5.68, "polarisation_of_plasmon_and_onset": "in the direction in which the crystal conducts best", "lowest_plasmon_eV": 16.47, "interband_onset_eV": null, "reflectance_percent": {"450 nm": 60, "550 nm": 63, "633 nm": 67, "650 nm": 67}, "permittivity_at_633_nm": {"ε1": -12, "ε2": 19}, "interband_ε2": {"0.5 eV": 85, "0.75 eV": 67, "1 eV": 35, "1.25 eV": 23, "1.5 eV": 21, "2 eV": 18, "3 eV": 12, "5 eV": 6.3}, "plasmonic_quality_−ε1/ε2_at_633_nm": 0.61, "colour_CIELAB": {"L*": 84, "a*": 1, "b*": 3, "C*": 3}, "sunlight_absorbed_by_an_opaque_piece_percent": 29, "daylight_through_a_10_nm_film_percent": 24, "width_of_hyperbolic_range_eV": 0.0, "absorption_of_a_small_sphere_in_water_um2_per_um3": {"400 to 700 nm": 16, "700 to 1350 nm": 3.8}, "mean_interband_ε2_from_800_to_2500_nm": 43}, "ground_state": {"method": "r²SCAN", "program": "dft", "energy_above_hull_meV_per_atom": 95, "magnetic_order": "none"}, "notes_on_the_results": {"notes": ["The free electrons' plasma energy is 6.44 eV (7.0 along b, 6.5 at 9° from c and 5.7 nearly perpendicular to the bc plane). The plasmon is given for light polarised in the direction in which the crystal conducts best. With the transitions between bands, the lowest plasmon lies at 16.47 eV, where that polarisation's ε₁ rises through zero and ε₂, with the free electrons' part, is 0.96.", "For light polarised in the direction in which the crystal conducts best, the ε₂ of the transitions between bands is already over 1 at 0.3 eV, the lowest energy that is looked at, so no onset is given. A clear window, in which it stays under 1 just above the plasmon, is looked for only where the plasmon lies under 5 eV.", "At 633 nm, by axis, ε is −16 + 21i at 57° from c, −13 + 17i along b and −6.4 + 19i at 28° from a. Depending on the polarisation, the reflectance runs from 60 to 71%, a contrast of 11 points.", "The absorption of a small sphere of it in water has no strong, clear peak between 0.5 and 5 eV, but rises to 86 μm² per μm³ by 5 eV. The sphere's plasmon needs ε₁ near −3.5 and a small ε₂."]}, "run_times": {"this_property": ["r²SCAN single point with independent-particle optics (12 atoms, 432 k-points, 216-point k-mesh for the optics, 135 bands, k·p interpolation between the k-points): 53 s on 16 vCPUs (Intel Xeon)."]}}